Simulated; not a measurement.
{"formula": "Sr2SnS3", "space_group": "Immm", "property": "phonon spectrum", "method": {"name": "harmonic phonons by finite displacements in r²SCAN+rVV10", "program": "Our DFT code for the forces and phonopy 4.13 for the interpolation, with our own scripts for the force constants and sums", "known_error": "In our tests of r²SCAN, 11 of 136 crystals with a measured structure had an imaginary mode, and in 7 crystals whose lowest mode was at 20i to 73i cm⁻¹, VASP's lay within 9 cm⁻¹ of it."}, "notes": ["The force constants are from frozen waves at 5 distinct wavevectors, on a superlattice that is at least 8 Å across.", "The LO–TO splitting is from Born charges and ε∞ found by perturbation theory in our DFT code with r²SCAN.", "The optical frequencies at Γ are without the shift of the longitudinal modes.", "The zone's boundary is listed only where a wave doubles the cell.", "The dispersion's lines are in the reciprocal axes of the conventional cell, and run from Γ up to the wave that doubles the primitive cell. A point with * is interpolated, which is least sure for the lowest branches, and can make a real mode imaginary. At ζ = 0 the longitudinal modes have their shift for that direction. On a superlattice under 10 Å across, a low mode with * can be off by half or more, as one was in our test of HfVGe.", "A negative frequency is an imaginary one.", "Wavevectors q are in the reciprocal axes of the conventional cell.", "The values leave out spin–orbit coupling.", "The remaining notes are on the crystal's structure and ground state.", "The gap in r²SCAN+rVV10 is typically 20 to 30% too narrow, by our tests."], "caution": "Some of these results are doubtful; see the notes after them.", "structure": {"cell": {"a": 4.213, "b": 5.943, "c": 12.659}, "sites": [["Sr", "4i", 0, 0, 0.3344], ["Sn", "2a", 0, 0, 0], ["S", "2d", 0.5, 0, 0.5], ["S", "4j", 0.5, 0, 0.1649]], "relaxed_in": "r²SCAN+rVV10", "starting_structure": "a calculated one from the Alexandria database"}, "values": {"has_imaginary_modes": true, "most_imaginary_frequency_cm-1": -134, "most_imaginary_at": "q = (1/2, 0, 1/2)", "highest_frequency_cm-1": 285, "optical_frequencies_at_gamma_cm-1": [-134, -17, 94, 108, 111, 114, 141, 146, 157, 189, 214, 217, 220, 229, 234], "highest_longitudinal_frequency_at_gamma_cm-1": 285, "frequencies_at_zone_boundary_cm-1": {"q = (1/2, 0, 1/2)": [-134, -41, 70, 75, 82, 85, 99, 104, 127, 148, 148, 167, 188, 220, 221, 222, 222, 244], "q = (0, 0, 1)": [-132, -30, 55, 59, 75, 77, 90, 106, 120, 125, 144, 177, 183, 214, 216, 231, 256, 267], "q = (1/2, 1/2, 0)": [-26, 80, 82, 105, 109, 110, 127, 146, 152, 154, 164, 172, 185, 204, 220, 221, 230, 251], "q = (0, 1/2, 1/2)": [22, 70, 72, 80, 83, 87, 115, 140, 147, 170, 172, 172, 185, 211, 213, 223, 253, 260]}, "dispersion_cm-1": {"(ζ, 0, 0)": {"ζ = 0": [-134, 0, 0, 0, 71, 94, 108, 111, 114, 146, 157, 187, 189, 217, 220, 229, 234, 283], "ζ = 1/4*": [-134, 32, 46, 78, 86, 102, 103, 105, 117, 124, 165, 169, 187, 207, 217, 227, 230, 273], "ζ = 1/3*": [-134, 15, 60, 82, 84, 96, 102, 115, 120, 124, 157, 170, 174, 214, 218, 225, 227, 266], "ζ = 1/2*": [-134, -33, 70, 81, 83, 86, 91, 109, 127, 140, 159, 159, 185, 218, 220, 222, 224, 247], "ζ = 3/4*": [-133, 57, 61, 61, 62, 80, 103, 111, 120, 129, 170, 174, 197, 208, 217, 227, 233, 243], "ζ = 1": [-132, -30, 55, 59, 75, 77, 90, 106, 120, 125, 144, 177, 183, 214, 216, 231, 256, 267]}, "(0, ζ, 0)": {"ζ = 0": [-17, 0, 0, 0, 84, 108, 108, 111, 114, 141, 146, 157, 189, 214, 220, 229, 234, 264], "ζ = 1/4*": [-8, 31, 33, 72, 94, 94, 106, 141, 145, 147, 152, 166, 188, 214, 219, 220, 246, 260], "ζ = 1/2*": [-2, 56, 58, 80, 89, 100, 127, 143, 149, 156, 172, 175, 186, 213, 213, 218, 252, 262], "ζ = 3/4*": [-23, 8, 70, 73, 77, 93, 95, 121, 129, 144, 147, 176, 184, 209, 215, 217, 258, 269], "ζ = 1": [-132, -30, 55, 59, 75, 77, 90, 106, 120, 125, 144, 177, 183, 214, 216, 231, 256, 267]}, "(0, 0, ζ)": {"ζ = 0": [-134, -17, 0, 0, 0, 94, 108, 111, 121, 141, 146, 189, 214, 217, 219, 220, 229, 285], "ζ = 1/4*": [-134, -15, 13, 30, 31, 90, 102, 112, 113, 143, 148, 188, 207, 215, 217, 229, 230, 283], "ζ = 1/2*": [-133, -21, 27, 59, 60, 82, 91, 96, 116, 146, 147, 185, 193, 215, 216, 230, 239, 279], "ζ = 3/4*": [-133, -27, 42, 71, 78, 80, 84, 89, 119, 137, 146, 182, 184, 215, 216, 230, 249, 272], "ζ = 1": [-132, -30, 55, 59, 75, 77, 90, 106, 120, 125, 144, 177, 183, 214, 216, 231, 256, 267]}}, "density_of_states": {"bin_width_cm-1": 20, "percent_of_modes": [1, 2, 4, 9, 11, 10, 7, 9, 10, 6, 11, 8, 6, 2, 0], "percent_imaginary": 4.8}, "mean_frequency_cm-1": null, "zero_point_energy_meV_per_atom": null, "vibrational_entropy_J_per_K_mol_atoms": null, "isochoric_heat_capacity_J_per_K_mol_atoms": null}, "ground_state": {"method": "r²SCAN+rVV10", "program": "our DFT code", "energy_above_hull_meV_per_atom": 53, "magnetic_order": "none"}, "notes_on_the_results": {"notes": ["There are imaginary modes at 4 of the 5 wavevectors that were calculated. The lowest calculated mode is 134i cm⁻¹ at q = (1/2, 0, 1/2). It has 82% of its kinetic energy on S and 18% on Sn, and moves the atoms mostly along b. S moves furthest. So the crystal would distort at 0 K, unless zero-point motion prevents it. Heat can make such a structure stable, which harmonic phonons can't show.", "The sums over the modes don't count as values, since they need every mode to be real. With every imaginary mode, which is 4.8% of all, taken as a real one of the same size, the sums over the zone give a mean frequency of 145 cm⁻¹, a zero-point energy of 27.0 meV per atom, and at 298 K an entropy of 37.9 and a heat capacity of 23.8 J/(K·mol of atoms).", "The remaining notes are on the crystal's structure and ground state.", "Another structure of this formula, one from Alexandria in space group C2/c, lies 10 meV per atom below the crystal."]}, "run_times": {"this_property": ["Our DFT code, r²SCAN+rVV10 single point, 9 runs (6 atoms, 192 k-points): 13 to 21 s each on 4 vCPUs (AMD EPYC), summing to 2.5 min.", "Our DFT code, r²SCAN+rVV10 single point, 23 runs (12 atoms, 96 k-points): 11 to 17 s each on 16 vCPUs (AMD EPYC), summing to 5.2 min.", "Our DFT code, r²SCAN DFPT permittivity and Born charges with their ground state (6 atoms, 120 k-points, 2,880-point k-mesh for the density and further k-points of its own for the field's response): 79 s on 16 vCPUs (AMD EPYC).", "phonopy, phonon spectrum and thermal properties from given force constants (6 atoms): 2 s on 4 vCPUs (AMD EPYC).", "phonopy, phonon density of states from given force constants (6 atoms): 2 s on 4 vCPUs (AMD EPYC).", "phonopy, phonon dispersion from given force constants (6 atoms): 2 s on 4 vCPUs (AMD EPYC).", "Together these used 1.9 vCPU-hours."]}}